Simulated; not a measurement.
{"material": "Mg(0001) on V₂C(111) (ζ-Fe₂N structure)", "family": "metal films on conducting carbides and nitrides", "design": {"metal": "Mg(0001)", "substrate": "V2C(111)"}, "interface": "Mg(0001) on V₂C(111) (ζ-Fe₂N structure)", "metal_structure": "hcp", "model": "A clean film on a clean face, at 0 K. It is strained to a common cell with at least six of its atoms to a layer, and never to a smaller one or a multiple of that, even where the two lattices match, so it usually meets the face at many different sites. The work of adhesion is the work to part them, or twice the metal's surface energy if that is less. The contact angle follows from it by the Young–Dupré equation.", "method": "r²SCAN+rVV10 with PAW at 450 eV, in the DFT code. The learned potential PET-MAD searched for the face's reconstruction and the film's placing, and DFT relaxed the lowest that it found, with the ceramic's lower half held and the film's outer layers rigid. There is no dipole correction. Each material's crystal and surface energy, and an insulator's band edges, were calculated once beforehand, and aren't among this design's timed runs.", "check_against_measurements": {"summary": "The work of adhesion was compared with published wetting, mostly read at second hand (Samsonov 1980, Xiao 1996, Nicholas 1998, Frage 2002, and others). Nearly all is of liquid drops, whose works were divided by 0.78, the median ratio of the liquids' measured tensions to the calculated surface energies. Only six pairs on these crystals were scored, too few for a verdict. Changes between Ag, Cu, Co and Ni on TiN were 0.89 J/m² off, against 1.68 for predicting none. The one change of substrate was 2.7 J/m² off, against a single doubtful angle for Co on ZrN, so the least change is supported only for a change of metal. On TiN and TiC, Ag, Cu, Co and Sn came out 0.5 to 1.2 J/m² too high. Pairs that reacted in the laboratory or were disputed were left out, though some are allowed here, such as Co on TiC. The angle was not scored, and the height is unchecked. Those six are all on the rock salt structure. Two that were found later, Cu on Mo₂C and Ag on Ti₂SnC, were missed by 0.1 and 0.2 J/m². The second was calculated to wet fully, so its value is just twice silver's surface energy. The other structures are unchecked, as are films of Sb, Bi and compounds.", "properties": {"work of adhesion": {"bar": "missed, with an error in a change of 1.30 J/m² where at most 0.45 was allowed, on 4 independent changes where 8 were needed", "least_change_taken_as_resolved": "1.5 J/m²"}}}, "work_of_adhesion_J_per_m2": 1.33, "work_to_part_J_per_m2": 2.39, "work_to_part_before_sides_relax_J_per_m2": 2.8, "work_to_part_by_PET_MAD_J_per_m2": 2.17, "given_back_as_sides_relax_J_per_m2": {"film": 0.33, "ceramic": 0.08}, "contact_angle_degrees": 0, "metal_surface_energy_J_per_m2": 0.66, "ceramic_surface_energy_mean_of_both_faces_J_per_m2": 3.33, "first_layer_above_highest_ceramic_atom_angstrom": 1.51, "first_layer_to_nearest_ceramic_atom": {"Mg–V": {"least_angstrom": 2.68, "mean_angstrom": 2.82, "film_atoms": 10, "film_atoms_near_the_least": 10, "near_means_within_angstrom": 0.35}, "Mg–C": {"least_angstrom": 2.17, "mean_angstrom": 2.86, "film_atoms": 10, "film_atoms_near_the_least": 4, "near_means_within_angstrom": 0.35}}, "in_the_top_angstrom_of_a_cell_of_the_bare_face": "3 V and 2 C", "area_angstrom2": 89.2, "film_principal_strains": [0.0688, -0.0493], "angle_as_laid_between_film_shortest_in_plane_bond_and_face_shortest_repeat_degrees": 0.0, "k_mesh": [4, 2, 1], "crystals": ["V₂C is indexed in Pbcn, with a = 4.503 Å, b = 5.727 Å, c = 4.994 Å, as DFT relaxed it. It started from the Crystallography Open Database's entry 1533881, which PET-MAD relaxed first."], "structure_relaxed_by_PET_MAD": {"cell_angstrom": [[6.724, 0.0, 0.0], [0.693, 13.264, 0.0], [0.0, 0.0, 28.512]], "elements": ["V", "V", "V", "V", "V", "V", "C", "C", "C", "C", "V", "V", "V", "V", "C", "C", "C", "C", "V", "V", "V", "V", "V", "V", "V", "V", "V", "V", "V", "V", "C", "C", "C", "C", "V", "V", "V", "V", "C", "C", "C", "C", "V", "V", "V", "V", "V", "V", "V", "V", "V", "V", "V", "V", "C", "C", "C", "C", "V", "V", "V", "V", "C", "C", "C", "C", "V", "V", "V", "V", "V", "V", "Mg", "Mg", "Mg", "Mg", "Mg", "Mg", "Mg", "Mg", "Mg", "Mg", "Mg", "Mg", "Mg", "Mg", "Mg", "Mg", "Mg", "Mg", "Mg", "Mg", "Mg", "Mg", "Mg", "Mg", "Mg", "Mg", "Mg", "Mg", "Mg", "Mg", "Mg", "Mg", "Mg", "Mg", "Mg", "Mg", "Mg", "Mg", "Mg", "Mg"], "positions_angstrom": [[2.548, 0.775, 5.5], [6.256, 7.407, 5.5], [5.268, 0.414, 6.039], [2.252, 7.047, 6.039], [4.353, 5.203, 6.28], [1.338, 11.836, 6.28], [2.402, 5.074, 6.149], [6.11, 11.706, 6.149], [3.93, 1.931, 6.113], [0.915, 8.563, 6.113], [0.477, 4.966, 6.545], [4.186, 11.598, 6.545], [2.511, 3.2, 6.836], [6.22, 9.832, 6.836], [0.526, 3.021, 6.844], [4.234, 9.653, 6.844], [5.784, 6.359, 6.992], [2.768, 12.991, 6.992], [5.3, 2.971, 7.198], [2.284, 9.604, 7.198], [0.631, 1.109, 7.429], [4.34, 7.741, 7.429], [3.469, 0.838, 7.928], [0.453, 7.47, 7.928], [2.506, 5.711, 8.219], [6.215, 12.343, 8.219], [5.359, 5.434, 8.692], [2.343, 12.066, 8.692], [0.711, 3.531, 8.929], [4.42, 10.163, 8.929], [5.45, 3.458, 9.151], [2.435, 10.09, 9.151], [0.234, 0.142, 9.151], [3.943, 6.774, 9.151], [3.465, 3.301, 9.323], [7.174, 9.933, 9.323], [5.57, 1.54, 9.722], [2.557, 8.167, 9.685], [2.099, 4.673, 9.893], [5.802, 11.311, 9.88], [3.591, 1.373, 9.912], [0.58, 7.989, 9.863], [1.615, 1.274, 10.128], [5.333, 7.907, 10.089], [0.689, 6.018, 10.348], [4.392, 12.658, 10.35], [3.523, 5.757, 10.828], [7.212, 12.394, 10.825], [5.529, 4.038, 11.106], [2.502, 10.639, 11.093], [1.682, 3.732, 11.625], [5.387, 10.364, 11.592], [3.709, 1.854, 11.901], [0.694, 8.474, 11.808], [6.949, 5.112, 12.034], [3.926, 11.729, 12.008], [1.725, 1.766, 12.132], [5.462, 8.433, 12.116], [6.478, 1.609, 12.321], [3.49, 8.271, 12.152], [5.538, 6.504, 12.598], [2.509, 13.082, 12.599], [5.07, 3.017, 12.835], [2.026, 9.514, 12.874], [3.573, 6.444, 12.909], [7.275, 12.954, 12.881], [1.626, 6.273, 12.881], [5.317, 12.835, 12.958], [3.699, 4.455, 13.189], [0.666, 10.966, 13.136], [6.511, 4.094, 13.598], [3.475, 10.641, 13.517], [12.268, 10.67, 15.388], [8.611, 10.484, 15.718], [7.31, 13.196, 15.109], [10.44, 12.984, 15.349], [9.224, 15.547, 14.318], [6.098, 18.829, 15.535], [12.121, 15.466, 14.824], [9.403, 18.385, 15.497], [7.706, 21.344, 14.642], [11.014, 21.115, 14.919], [7.031, 11.097, 18.055], [10.514, 11.067, 17.957], [8.724, 13.675, 17.844], [12.179, 13.765, 17.758], [10.388, 16.246, 17.571], [8.01, 19.022, 18.044], [7.27, 16.294, 16.946], [11.337, 19.082, 18.005], [9.569, 21.617, 17.802], [6.261, 21.622, 17.603], [12.127, 11.787, 20.449], [8.765, 11.787, 20.449], [6.886, 14.44, 20.449], [10.248, 14.44, 20.449], [8.37, 17.092, 20.449], [6.491, 19.745, 20.449], [11.732, 17.092, 20.449], [9.853, 19.745, 20.449], [7.975, 22.398, 20.449], [11.337, 22.398, 20.449], [7.15, 10.902, 23.012], [10.512, 10.902, 23.012], [8.633, 13.555, 23.012], [11.995, 13.555, 23.012], [10.117, 16.208, 23.012], [8.238, 18.861, 23.012], [6.754, 16.208, 23.012], [11.6, 18.861, 23.012], [9.722, 21.514, 23.012], [6.359, 21.514, 23.012]]}, "structure_relaxed_by_DFT": {"cell_angstrom": [[6.724, 0.0, 0.0], [0.693, 13.264, 0.0], [0.0, 0.0, 28.512]], "elements": ["V", "V", "V", "V", "V", "V", "C", "C", "C", "C", "V", "V", "V", "V", "C", "C", "C", "C", "V", "V", "V", "V", "V", "V", "V", "V", "V", "V", "V", "V", "C", "C", "C", "C", "V", "V", "V", "V", "C", "C", "C", "C", "V", "V", "V", "V", "V", "V", "V", "V", "V", "V", "V", "V", "C", "C", "C", "C", "V", "V", "V", "V", "C", "C", "C", "C", "V", "V", "V", "V", "V", "V", "Mg", "Mg", "Mg", "Mg", "Mg", "Mg", "Mg", "Mg", "Mg", "Mg", "Mg", "Mg", "Mg", "Mg", "Mg", "Mg", "Mg", "Mg", "Mg", "Mg", "Mg", "Mg", "Mg", "Mg", "Mg", "Mg", "Mg", "Mg", "Mg", "Mg", "Mg", "Mg", "Mg", "Mg", "Mg", "Mg", "Mg", "Mg", "Mg", "Mg"], "positions_angstrom": [[2.548, 0.775, 5.5], [6.256, 7.407, 5.5], [5.268, 0.414, 6.039], [2.252, 7.047, 6.039], [4.353, 5.203, 6.28], [1.338, 11.836, 6.28], [2.402, 5.074, 6.149], [6.11, 11.706, 6.149], [3.93, 1.931, 6.113], [0.915, 8.563, 6.113], [0.477, 4.966, 6.545], [4.186, 11.598, 6.545], [2.511, 3.2, 6.836], [6.22, 9.832, 6.836], [0.526, 3.021, 6.844], [4.234, 9.653, 6.844], [5.784, 6.359, 6.992], [2.768, 12.991, 6.992], [5.3, 2.971, 7.198], [2.284, 9.604, 7.198], [0.631, 1.109, 7.429], [4.34, 7.741, 7.429], [3.469, 0.838, 7.928], [0.453, 7.47, 7.928], [2.506, 5.711, 8.219], [6.215, 12.343, 8.219], [5.359, 5.434, 8.692], [2.343, 12.066, 8.692], [0.711, 3.531, 8.929], [4.42, 10.163, 8.929], [5.45, 3.458, 9.151], [2.435, 10.09, 9.151], [0.234, 0.142, 9.151], [3.943, 6.774, 9.151], [3.465, 3.301, 9.323], [7.174, 9.933, 9.323], [5.575, 1.54, 9.708], [2.562, 8.17, 9.663], [2.103, 4.682, 9.884], [5.806, 11.321, 9.873], [3.604, 1.382, 9.898], [0.588, 7.999, 9.848], [1.62, 1.296, 10.083], [5.331, 7.924, 10.057], [0.682, 6.023, 10.327], [4.382, 12.66, 10.33], [3.54, 5.759, 10.815], [7.234, 12.392, 10.8], [5.56, 4.035, 11.087], [2.542, 10.62, 11.087], [1.673, 3.722, 11.594], [5.385, 10.352, 11.564], [3.722, 1.869, 11.864], [0.717, 8.483, 11.764], [6.959, 5.118, 12.028], [3.944, 11.735, 12.009], [1.742, 1.756, 12.086], [5.496, 8.437, 12.125], [6.499, 1.614, 12.283], [3.518, 8.28, 12.155], [5.548, 6.511, 12.547], [2.526, 13.093, 12.567], [5.088, 3.013, 12.828], [2.028, 9.472, 12.924], [3.6, 6.449, 12.924], [7.3, 12.974, 12.863], [1.662, 6.236, 12.834], [5.36, 12.803, 12.92], [3.732, 4.463, 13.128], [0.73, 10.994, 13.06], [6.514, 4.078, 13.566], [3.481, 10.617, 13.49], [12.298, 10.728, 15.35], [8.609, 10.471, 15.669], [7.364, 13.215, 15.082], [10.425, 12.976, 15.299], [9.239, 15.556, 14.269], [6.144, 18.879, 15.487], [12.13, 15.449, 14.803], [9.405, 18.395, 15.459], [7.663, 21.454, 14.476], [11.015, 21.16, 14.895], [7.049, 11.075, 18.023], [10.522, 11.03, 17.893], [8.749, 13.642, 17.828], [12.169, 13.711, 17.723], [10.388, 16.232, 17.541], [8.059, 19.015, 18.02], [7.223, 16.298, 17.026], [11.359, 19.065, 17.957], [9.582, 21.598, 17.768], [6.29, 21.617, 17.556], [12.142, 11.793, 20.381], [8.78, 11.793, 20.381], [6.901, 14.446, 20.381], [10.263, 14.446, 20.381], [8.385, 17.099, 20.381], [6.506, 19.752, 20.381], [11.747, 17.099, 20.381], [9.868, 19.752, 20.381], [7.99, 22.405, 20.381], [11.352, 22.405, 20.381], [7.164, 10.909, 22.944], [10.527, 10.909, 22.944], [8.648, 13.562, 22.944], [12.01, 13.562, 22.944], [10.132, 16.215, 22.944], [8.253, 18.868, 22.944], [6.769, 16.215, 22.944], [11.615, 18.868, 22.944], [9.736, 21.52, 22.944], [6.374, 21.52, 22.944]]}, "work_of_adhesion_is_capped": "The calculated work to part is larger than the metal's own work of cohesion, so the work of adhesion is the latter. The work to part is the interface's, and a margin of under about 0.1 J/m² doesn't settle which would break first.", "run_times": ["search of a film's placings with PET-MAD (112 atoms): 82 s on 16 vCPUs (AMD EPYC).", "r²SCAN+rVV10 relaxation of a slab, 5 runs (40 to 112 atoms): 39 to 223 s each on 16 vCPUs (AMD EPYC, Intel Xeon)."]}